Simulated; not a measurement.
{"formula": "Tl2TeI6", "space_group": "P2_1/c", "property": "relaxed structure and ground state", "method": {"name": "r²SCAN+D4", "program": "dft", "in_general": "The crystal is relaxed with density functional theory in a plane-wave PAW code, using r²SCAN+D4, with spin. That is r²SCAN, a meta-GGA functional, with the D4 correction for dispersion forces. DFT starts from a learned potential's guess (PET-MAD or PET-OMat) where that lies near the starting structure, and from the starting structure too where the guess goes far. A few collinear magnetic orders are tried wherever a moment survives, and the relaxation keeps the starting symmetry unless such an order lowers it. All this is at 0 K, for perfectly ordered crystals, without zero-point energy, spin–orbit coupling or a Hubbard U. D4 adds an attraction between pairs of atoms, whose strength goes by their elements, their numbers of neighbours and their estimated charges, and a term for triples. For many elements the pairs' strength can change abruptly with the number of neighbours, which put steps of up to 40 meV per atom in the energies of their measured crystals as we scaled the cells. Such steps turned up with Be, Na, Mg, K, Ca, Cr, Mn, Fe, Co, Ni, Rb, Sr, Tc, Ru, Pd, In, Sn, Cs, Ba, Eu, Re, Os, Tl and Pb, though seldom with some of them. Smaller ones, of up to about 7 meV per atom, also turned up with some of the other elements, most often Mo and W.", "caveats": ["Spin–orbit coupling, which is left out, may narrow this gap. In our tests on 202 insulators with thallium, pooled over methods from PBE and r²SCAN to hybrids and G₀W₀, it took 0.15 eV off the gap in the median, and up to 1.0."]}, "notes": ["The dispersion term of r²SCAN+D4 can change abruptly with an atom's number of neighbours. As we scaled measured crystals' cells, this put steps of up to 13 meV per atom in the energies of some with Tl. We didn't check this crystal or its elements' references for such a step. One could make its cell and energy wrong."], "structure": {"cell": {"a": 7.826, "b": 8.375, "c": 13.762, "beta": 123.93}, "sites": [["Tl", "4e", 0.2853, 0.0905, 0.7529], ["Te", "2a", 0, 0, 0], ["I", "4e", 0.166, 0.0043, 0.2528], ["I", "4e", 0.2273, 0.6986, 0.0365], ["I", "4e", 0.3532, 0.1933, 0.0426]], "relaxed_in": "r²SCAN+D4", "starting_structure": "a measured one from the Crystallography Open Database", "before_relaxation": {"space_group": "P2_1/c", "cell": {"a": 7.765, "b": 8.174, "c": 13.756, "beta": 124.2}, "sites": [["Tl", "4e", 0.2902, 0.0815, 0.7551], ["Te", "2a", 0, 0, 0], ["I", "4e", 0.1817, 0.0024, 0.2526], ["I", "4e", 0.2366, 0.7084, 0.025], ["I", "4e", 0.3555, 0.1926, 0.0439]]}}, "values": {"volume_Å3_per_atom": 41.58, "density_g_per_cm3": 5.76, "formation_energy_eV_per_atom": -0.443, "band_gap_eV": 1.76, "least_direct_gap_eV": 1.89, "magnetic_order": "none"}, "measured": ["Measured at an unlisted temperature: a = 7.765 Å, b = 8.174 Å, c = 13.756 Å and β = 124.20° (Journal of Alloys and Compounds 367, 115, 2004; COD 1533514). The relaxed volume is 3.6% larger. In the measured cell, the relaxed fractional coordinates put every atom within 0.23 Å of its measured place."], "notes_on_the_results": {"notes": ["Relaxed Tl₂TeI₆: space group P2_1/c, 18 atoms in the primitive cell, 41.58 Å³ per atom, 5.76 g/cm³", "Neighbours: Tl has 8 I at 3.52 to 3.87 Å [1 more I at 4.41 Å]. Te has 6 I (4 at 2.96 and 2 at 2.97 Å) [TeI₆ octahedron]. I1 has 1 Te at 2.96 Å and 2 Tl at 3.52 and 3.58 Å. I2 has 1 Te at 2.96 Å and 3 Tl (1 at 3.66, 1 at 3.71 and 1 at 3.87 Å). I3 has 1 Te at 2.97 Å and 3 Tl (1 at 3.56, 1 at 3.69 and 1 at 3.82 Å).", "DFT ends in this structure both from the starting structure and from a learned potential's guess.", "Formation energy: −0.443 eV per atom, from hcp Tl (space group P6_3/mmc), trigonal Te (space group P3_121) and solid I₂ (space group Cmce).", "Magnetism: no moments survive from a start with parallel spins.", "Band gap (r²SCAN+D4): 1.76 eV, indirect, from a point near k = (0.08, 0.19, −0.25) to the zone-boundary point k = (0.5, 0, 0). The least direct gap is 1.89 eV, at the zone-boundary point k = (0.5, 0, 0). Spin–orbit coupling, which is left out, may narrow this gap. In our tests on 202 insulators with thallium, pooled over methods from PBE and r²SCAN to hybrids and G₀W₀, it took 0.15 eV off the gap in the median, and up to 1.0. Here k is in the reciprocal axes of the conventional cell."]}, "run_times": {"this_calculation": ["r²SCAN+D4 single point, 2 runs (18 atoms, spin-polarised): 51 s (12 k-points) and 60 s (18 k-points) on 4 vCPUs (AMD EPYC).", "r²SCAN+D4 relaxation, 2 runs (18 atoms): 16 s (60 k-points, 2 steps) and 28 s (12 k-points, 8 steps) on 16 vCPUs (Intel Xeon).", "r²SCAN+D4 relaxation, 2 runs (18 atoms, 8 k-points, 5 steps): 34 to 41 s each on 4 vCPUs (AMD EPYC).", "r²SCAN+D4 single point with band energies, 3 runs (18 atoms, 18 k-points): from 17 s (bands at 17 k-points) to 34 s (bands at 57 k-points) on 16 vCPUs (Intel Xeon), summing to 79 s.", "Together these used 45 vCPU-minutes."]}}